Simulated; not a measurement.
{"formula": "MoGa3", "space_group": "C2/m", "property": "electric field gradients and quadrupole couplings", "method": {"name": "r²SCAN", "program": "dft", "known_error": "In our tests on 74 crystals, 83 quadrupole couplings of various elements lay typically 10% from the measured ones, and within 25% four times in five, though small ones can be far off."}, "notes": ["The gradients are for atoms at rest. Vzz is the tensor's principal value of largest size. A coupling is the size of eQVzz/h, for the isotope's tabulated quadrupole moment Q (Stone, IAEA, INDC(NDS)-0833, 2021). A site's number counts its element's sites in the structure's order."], "caution": "Some of these results are doubtful; see the notes after them.", "values": {"sites": {"Mo1": {"Vzz_1e21_V_per_m2": -6.29, "asymmetry": 0.27, "isotope": "95Mo", "quadrupole_coupling_size_MHz": 3.34, "highest_NQR_line_MHz": 0.989}, "Mo2": {"Vzz_1e21_V_per_m2": -7.98, "asymmetry": 0.88, "isotope": "95Mo", "quadrupole_coupling_size_MHz": 4.24, "highest_NQR_line_MHz": 1.14}, "Ga1": {"Vzz_1e21_V_per_m2": 11.1, "asymmetry": 0.97, "isotope": "69Ga", "quadrupole_coupling_size_MHz": 45.7, "highest_NQR_line_MHz": 26.2}, "Ga2": {"Vzz_1e21_V_per_m2": -3.92, "asymmetry": 0.56, "Vzz_axis": "at 85° to its shortest bond (to Ga)", "isotope": "69Ga", "quadrupole_coupling_size_MHz": 16.2, "highest_NQR_line_MHz": 8.52}, "Ga3": {"Vzz_1e21_V_per_m2": -4.27, "asymmetry": 0.04, "Vzz_axis": "along c", "isotope": "69Ga", "quadrupole_coupling_size_MHz": 17.7, "highest_NQR_line_MHz": 8.83}, "Ga4": {"Vzz_1e21_V_per_m2": 14.6, "asymmetry": 0.02, "Vzz_axis": "along c", "isotope": "69Ga", "quadrupole_coupling_size_MHz": 60.2, "highest_NQR_line_MHz": 30.1}, "Ga5": {"Vzz_1e21_V_per_m2": -3.48, "asymmetry": 0.64, "Vzz_axis": "at 40° to its shortest bond (to Ga)", "isotope": "69Ga", "quadrupole_coupling_size_MHz": 14.4, "highest_NQR_line_MHz": 7.67}, "Ga6": {"Vzz_1e21_V_per_m2": 1.44, "asymmetry": 0.66, "Vzz_axis": "at 68° to its shortest bond (to Ga)", "isotope": "69Ga", "quadrupole_coupling_size_MHz": 5.94, "highest_NQR_line_MHz": 3.18}}}, "structure": {"cell": {"a": 16.3, "b": 3.586, "c": 8.44, "beta": 100.87}, "sites": [["Mo", "4i", 0.0733, 0, 0.1835], ["Mo", "4i", 0.3038, 0, 0.2697], ["Ga", "4i", 0.067, 0, 0.6979], ["Ga", "4i", 0.1884, 0, 0.4826], ["Ga", "4i", 0.1893, 0, 0.9752], ["Ga", "4i", 0.3129, 0, 0.7753], ["Ga", "4i", 0.4335, 0, 0.5658], ["Ga", "4i", 0.4387, 0, 0.0766]], "relaxed_in": "r²SCAN", "starting_structure": "a guess, made by putting other elements into another crystal's structure, and relaxing or resizing it with learned potentials"}, "ground_state": {"method": "r²SCAN", "program": "dft", "energy_above_hull_meV_per_atom": 38, "magnetic_order": "none"}, "notes_on_the_results": {"notes": ["By Löwdin's projections, Ga1's p orbital along the axis of Vzz holds 0.52 electrons, and the two across it 0.71 each on average; Ga3's p orbital along the axis of Vzz holds 0.78 electrons, and the two across it 0.68 each on average; Ga4's p orbital along the axis of Vzz holds 0.50 electrons, and the two across it 0.74 each on average. These counts move charge from anions to cations, so they compare only between sites with like neighbours, and to about 0.03 electron. In our tests such counts followed large changes of a gradient, but not always those of about 10%.", "At Mo1 and Mo2, a coarser mesh of k-points may change the gradient by up to a quarter, or by 0.04 × 10²¹ V/m² where it is small.", "Where the asymmetry is near 1, Vzz's sign and axis say little.", "The remaining notes are on the crystal's structure and ground state.", "The ground state's bands, in r²SCAN, touch or overlap only slightly, and that functional can close a real gap."]}, "run_times": {"this_property": ["r²SCAN single point with electric field gradients, 2 runs (16 atoms): 23 s (400 k-points) and 41 s (864 k-points) on 16 vCPUs (Intel Xeon).", "r²SCAN single point (16 atoms, 400 k-points): 48 s on 16 vCPUs (Intel Xeon).", "Together these used 30 vCPU-minutes."]}}